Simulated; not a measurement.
{"fragment": "CH3C(CH)OH", "formula": "C3H5O", "face": "Ir(211)", "about": "Part of a network of reactions for the thermal atomic layer deposition of Ir on itself. The slab was cut from the crystal at rev-vdW-DF2's lattice (a = 3.859 Å), and is 8.5 Å thick, with its lowest 50% of atoms held. It has (111) terraces three atoms wide, between (100) steps. In rev-vdW-DF2's tests of this slab with Cl, CO and an adatom, a finer k-mesh than the energies' moved an energy of adsorption by up to 0.008 eV (0.4%), a wider cell (where the site was the same) by 0.009 eV (0.5%), and more held layers by 0.02 eV (1.2%), where the percentages are of those energies' mean size.", "method": "Plane-wave PAW DFT. rev-vdW-DF2 made the structures and vibrations, from starts that learned potentials proposed, and r²SCAN+rVV10, optB88-vdW and RPBE are single points on those structures. optB88-vdW is close kin to rev-vdW-DF2, so their agreement shows little, and RPBE has no dispersion, so it binds large fragments too weakly. A star marks what is adsorbed. Each fragment is alone in its cell on a clean face, where a film that grows is crowded and rough. Energies are electronic, with no zero-point energy unless they say so. The slab is Ir72, with its lowest 36 atoms held, in a cell of 1.09 nm² by 25 Å, with a dipole correction. Its k-mesh is 2×2 shifted for structures and 3×3 shifted for energies, which are extrapolated from a Gaussian smearing of 0.2 eV. Each energy had a search for lower electronic states. rev-vdW-DF2's also tested for a magnet, and the other methods have spin only where it found one. Free molecules and solids were relaxed in rev-vdW-DF2 too, in cells and meshes of their own, and each method has one cutoff for them and the slab. Atoms count as bonded within 1.22 times the sum of their covalent radii plus 0.1 Å, and hollows of different stacking aren't told apart. Wavenumbers are with the slab held still, so by the reduced mass the stretch of a bond to one of its atoms is too low, by up to about half where that atom is much the lighter.", "search": "The learned potential PET-MAD relaxed 112 starts, which were made by docking it at random sites. It then tried 64 changes to the lowest. Another learned potential relaxed 144 more starts. DFT relaxed 5 of the proposed structures.", "known_errors": ["Against 9 binding energies of H, O and small molecules on Ru, Rh and Ir, derived from measurements, the mean absolute error was 0.33 eV (29% of the mean size) in rev-vdW-DF2, 0.49 (43%) in r²SCAN+rVV10, 0.33 (29%) in optB88-vdW and 0.29 (25%) in RPBE. In rev-vdW-DF2, all of them were too strong. RPBE's error is mostly that of NH₃ and two alkanes, which it binds too weakly or not at all. In rev-vdW-DF2, 7 differences between them of over 0.2 eV (0.61 on average) were 25% off, and 100% had the right sign. So rev-vdW-DF2 missed our pass mark (0.2 eV and 25%, with differences under 50% off and 85% right in sign). Trends between faces are barely tested. No measured case had a halogen, a precursor or a large ligand, or was on Mo or a compound.", "A random 75 early fragments were searched again, about three times as hard and from another seed. In rev-vdW-DF2 that found a state over 0.1 eV lower (3% of a mean formation energy) in 6 of them, by at most 0.8 eV. The larger ones among them had had about 50 to 65 starts on PET-MAD, where later ones have 112."], "formation_energy_eV": {"reaction": "3 CH4(g) + H2O(g) → CH3C(CH)OH* + 4.5 H2(g)", "rev-vdW-DF2": 1.64, "r²SCAN+rVV10": 1.78, "optB88-vdW": 1.64, "RPBE": 2.86, "range": "1.22 eV, 62% of their mean size (0.14 eV without RPBE)", "signs": "agree"}, "in_rev-vdW-DF2": {"bonded": "C to 2 Ir; C to 1 Ir", "bonds_to_the_slab_Å": {"C1–Ir(s)": [2.04, 2.15], "C3–Ir(s)": [2.48]}, "own_bonds_Å": {"C1–H2": 1.1, "C1–C3": 1.42, "C3–C4": 1.5, "C4–H5": 1.1, "C4–H6": 1.1, "C4–H7": 1.09, "C3–O8": 1.34, "O8–H9": 0.99}, "bader_charge_e": -0.04, "bader_charges_e": {"C1": -0.27, "H2": 0.06, "C3": 0.56, "C4": 0.04, "H5": 0.03, "H6": 0.04, "H7": 0.03, "O8": -1.09, "H9": 0.55}, "work_function_eV": {"clean": 5.53, "with_it": 4.92}, "d_band_centre_of_the_bonded_atoms_when_clean_eV": -1.9, "largest_move_of_a_slab_atom_Å": 0.08, "wavenumbers_cm-1": "43 70 116 162 177 255 368 444 497 627 634 780 843 985 1002 1074 1179 1328 1353 1393 1419 1450 2942 3003 3005 3062 3252", "poses_and_their_eV_above_it_on_the_structures_mesh": [["C to 2 Ir; C to 1 Ir", 0.0], ["C to 2 Ir", 0.0], ["C to 2 Ir; C to 1 Ir; O to 1 Ir", 0.03]], "structure_Å": "C1 0.00 0.00 1.66; H2 -0.66 -0.67 2.22; C3 0.17 1.30 2.21; C4 -0.67 1.83 3.33; H5 -0.09 1.78 4.26; H6 -0.91 2.89 3.14; H7 -1.59 1.26 3.44; O8 1.24 2.06 1.97; H9 1.79 1.65 1.25; Ir(s) -1.07 0.99 0.07; Ir(s) 1.05 -0.76 0.08"}, "run_times": ["a search for a fragment's poses with the learned potential PET-MAD (81 atoms): 389 s on 16 vCPUs (Intel Xeon).", "relaxations with a learned potential, and not DFT (81 atoms): 18 s on one shared H100.", "rev-vdW-DF2 relaxation of a slab, 6 runs (72 to 81 atoms): 37 to 774 s each on 16 vCPUs (AMD EPYC, Intel Xeon).", "rev-vdW-DF2 single point on a slab, with a search for lower electronic states, 4 runs (72 to 81 atoms): 23 to 476 s each on 16 vCPUs (AMD EPYC, Intel Xeon).", "r²SCAN+rVV10 single point on a slab, with a search for lower electronic states, 2 runs (72 to 81 atoms): 120 to 749 s each on 16 vCPUs (AMD EPYC, Intel Xeon).", "optB88-vdW single point on a slab, with a search for lower electronic states, 2 runs (72 to 81 atoms): 48 to 71 s each on 16 vCPUs (AMD EPYC).", "RPBE single point on a slab, with a search for lower electronic states, 2 runs (72 to 81 atoms): 37 to 63 s each on 16 vCPUs (AMD EPYC).", "rev-vdW-DF2 force constants of an adsorbate by finite differences in the DFT code, 2 runs (81 atoms): 397 to 741 s each on 16 vCPUs (AMD EPYC, Intel Xeon)."]}